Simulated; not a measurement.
{"formula": "Nb5VRu4", "space_group": "C2/m", "property": "relaxed structure and formation energy", "method": {"name": "r²SCAN", "program": "dft", "known_error": "On magnetic metals in our tests, it missed measured formation enthalpies by 0.08 eV per atom and volumes by 2% on average. Its competing phases and elements may have used any of our builds. Put on one zero, their energies agreed within 0.13 meV per atom in nine of ten, but about one magnetic run in fifty ended in another state."}, "notes": ["A learned potential took the relaxation's first steps, and DFT finished it. No distortion of lower symmetry was looked for, except any that an order of spins or orbitals brings, so the crystal may be unstable against one.", "The hull is built from a list of measured and predicted phases of these elements, in the same method. Most of those were relaxed by a learned potential and then loosely by DFT, which in a few left the potential's cell as it was.", "In our tests the cohesive energies of 22 transition metals missed by 0.4 eV per atom on average, and a compound carries its elements' errors in proportion.", "The states at the Fermi level are averaged over about 0.1 eV.", "A label such as Nb1 counts that element's sites, in the structure's order.", "The formation energy is relative to bcc Nb, bcc V and hcp Ru.", "Our list of phases has no other structure of this formula, so none was compared.", "r²SCAN can give a metal moments that are too large, or that the real one lacks, and can choose the wrong order."], "structure": {"cell": {"a": 13.417, "b": 4.457, "c": 5.467, "beta": 105.9}, "sites": [["Nb", "2a", 0, 0, 0], ["Nb", "4i", 0.1967, 0, 0.2989], ["Nb", "4i", 0.403, 0, 0.1121], ["V", "2c", 0, 0, 0.5], ["Ru", "4i", 0.2025, 0, 0.7999], ["Ru", "4i", 0.3979, 0, 0.5923]], "relaxed_in": "r²SCAN", "before_relaxation": {"source": "a calculated one from the Alexandria database", "space_group": "C2/m", "cell": {"a": 13.481, "b": 4.497, "c": 5.491, "beta": 105.92}, "sites": [["Nb", "2a", 0, 0, 0], ["Nb", "4i", 0.1975, 0, 0.3004], ["Nb", "4i", 0.4019, 0, 0.107], ["V", "2c", 0, 0, 0.5], ["Ru", "4i", 0.2003, 0, 0.7972], ["Ru", "4i", 0.4003, 0, 0.5922]]}}, "values": {"formation_energy_eV_per_atom": -0.263, "energy_above_hull_meV_per_atom": 41, "cohesive_energy_eV_per_atom": 6.46, "band_gap_eV": 0.0, "states_at_fermi_level_per_eV_per_atom": 0.65, "unenhanced_sommerfeld_coefficient_mJ_per_K2_per_mol_of_atoms": 1.53, "density_g_per_cm3": 9.72, "volume_Å3_per_atom": 15.72, "magnetic_order": "antiferromagnetic", "kind_of_order_is_decided_in_this_method": true, "net_moment_μB_per_formula_unit": 0.0, "dimensions_of_bonding": 3, "is_polar": false, "nearest_neighbours_Å": {"Nb–Ru": 2.64, "Nb–Nb": 2.7, "Nb–V": 2.73}, "neighbours": {"Nb1": "6 Nb (2 at 2.70 and 4 at 2.73 Å), 2 V at 2.73 Å and 6 Ru (4 at 3.18 and 2 at 3.19 Å)", "Nb2": "6 Nb (1 at 2.70 and 5 at 3.18 to 3.20 Å), 7 Ru at 2.71 to 2.75 Å and 1 V at 3.13 Å", "Nb3": "6 Ru at 2.64 to 2.82 Å, 6 Nb (2 at 2.73 and 4 at 3.17 to 3.20 Å) and 2 V at 3.11 Å", "V": "8 Nb (2 at 2.73, 4 at 3.11 and 2 at 3.13 Å) and 6 Ru (4 at 2.73 and 2 at 2.76 Å)", "Ru1": "8 Nb (7 at 2.72 to 2.76 and 1 at 3.19 Å), 1 V at 2.76 Å and 5 Ru (3 at 3.13 and 2 at 3.14 Å)", "Ru2": "8 Nb (6 at 2.64 to 2.82 and 2 at 3.18 Å), 2 V at 2.73 Å and 4 Ru (3 at 3.13 and 1 at 3.17 Å)"}, "lowest_mixture_of_other_formulas": [{"formula": "Nb2Ru", "space_group": "P-3m1", "share_of_atoms": 0.45, "formation_energy_eV_per_atom": -0.275, "structure_is_from": "OQMD"}, {"formula": "NbRu", "space_group": "Immm", "share_of_atoms": 0.4, "formation_energy_eV_per_atom": -0.309, "structure_is_by_analogy": true}, {"formula": "V2Ru", "space_group": "I4/mmm", "share_of_atoms": 0.15, "formation_energy_eV_per_atom": -0.374, "structure_is_from": "OQMD"}], "energy_above_that_mixture_meV_per_atom": 41}, "run_times": {"relaxation_and_ground_state": ["The learned potential PET-OMat, first guess at the structure, which DFT may not use (10 atoms): 9 s on 4 vCPUs (AMD EPYC).", "r²SCAN single point, 2 runs (10 atoms): 14 s (60 k-points, spin-polarised) and 15 s (315 k-points, light settings) on 4 vCPUs (AMD EPYC).", "r²SCAN single point, 15 runs (spin-polarised): from 11 s (10 atoms, 315 k-points, light settings) to 82 s (40 atoms, 96 k-points, light settings) on 16 vCPUs (AMD EPYC), summing to 8.0 min.", "r²SCAN relaxation, 2 runs (spin-polarised): 22 s (10 atoms, 240 k-points, 6 steps) and 47 s (20 atoms, 140 k-points, 5 steps) on 16 vCPUs (AMD EPYC).", "r²SCAN single point with band energies, 2 runs (20 atoms, 336 k-points, bands at 197 k-points, spin-polarised): 1.9 to 2.1 min each on 16 vCPUs (AMD EPYC).", "Together these used 3.5 vCPU-hours."]}}